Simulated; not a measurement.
{"formula": "Sc3CoPd", "space_group": "Fmmm", "property": "relaxed structure and formation energy", "method": {"name": "r²SCAN", "program": "dft", "known_error": "On alloys and other crystals with few anions or none in our tests, it missed measured formation enthalpies by 0.05 eV per atom and volumes by 1.5% on average. Its competing phases and elements may have used any of our builds. Put on one zero, their energies agreed within 0.13 meV per atom in nine of ten, but about one magnetic run in fifty ended in another state."}, "notes": ["A learned potential took the relaxation's first steps, and DFT finished it. No distortion of lower symmetry was looked for, except any that an order of spins or orbitals brings, so the crystal may be unstable against one.", "The hull is built from a list of measured and predicted phases of these elements, in the same method. Most of those were relaxed by a learned potential and then loosely by DFT, which in a few left the potential's cell as it was.", "In our tests the cohesive energies of 22 transition metals missed by 0.4 eV per atom on average, and a compound carries its elements' errors in proportion.", "The states at the Fermi level are averaged over about 0.1 eV.", "A label such as Sc1 counts that element's sites, in the structure's order.", "The formation energy is relative to hcp Sc (ferromagnetic in r²SCAN, unlike the real metal; the moments lower that metal by about 40 meV per Sc atom), ferromagnetic fcc Co (lower in r²SCAN than its usual form) and fcc Pd (ferromagnetic in r²SCAN, unlike the real metal; the moments lower that metal by about 10 meV per Pd atom).", "Our list of phases has no other structure of this formula, so none was compared.", "r²SCAN puts the magnetic metals Cr, Fe and Co too low in energy beside many of their compounds, so one that has been made can seem unstable, most of all where that element is among its competing phases. In our tests, the formation energies of CoSb, Co₂P, Zr₂Co, HfCo₂, FeGe, FeSi and Cr₃Si lay about 0.1 to 0.2 eV per atom above measured ones, but those of Pt's alloys with Cr or Fe (CrPt₃, FePt, FePt₃ and Fe₃Pt) lay about as far below."], "values": {"formation_energy_eV_per_atom": -0.421, "energy_above_hull_meV_per_atom": 95, "cohesive_energy_eV_per_atom": 4.6, "band_gap_eV": 0.0, "states_at_fermi_level_per_eV_per_atom": 0.45, "unenhanced_sommerfeld_coefficient_mJ_per_K2_per_mol_of_atoms": 1.07, "density_g_per_cm3": 5.41, "volume_Å3_per_atom": 18.44, "magnetic_order": "none", "dimensions_of_bonding": 3, "is_polar": false, "nearest_neighbours_Å": {"Sc–Co": 2.5, "Pd–Pd": 2.63}, "neighbours": {"Sc1": "4 Co at 2.85 Å, 2 Pd at 2.95 Å and 10 Sc at 3.10 to 3.51 Å", "Sc2": "2 Co at 2.50 Å (70° apart), 2 Pd at 2.77 Å and 8 Sc at 3.07 to 3.51 Å", "Co": "8 Sc (4 at 2.50 and 4 at 2.85 Å) and 2 Co at 2.85 Å", "Pd": "2 Pd at 2.63 and 3.08 Å and 6 Sc (4 at 2.77 and 2 at 2.95 Å)"}, "lowest_mixture_of_other_formulas": [{"formula": "Sc3Co2Pd", "space_group": "P4/mmm", "share_of_atoms": 0.6, "formation_energy_eV_per_atom": -0.53, "structure_is_from": "Alexandria"}, {"formula": "Sc2Pd", "space_group": "Fd-3m", "share_of_atoms": 0.3, "formation_energy_eV_per_atom": -0.662, "structure_is_from": "the Materials Project"}, {"formula": "Sc", "share_of_atoms": 0.1}], "energy_above_that_mixture_meV_per_atom": 95}, "structure": {"cell": {"a": 5.706, "b": 9.226, "c": 14.011}, "sites": [["Sc", "8i", 0, 0, 0.1884], ["Sc", "16m", 0, 0.1859, 0.3905], ["Co", "8f", 0.25, 0.25, 0.25], ["Pd", "8g", 0.2302, 0, 0]], "relaxed_in": "r²SCAN", "before_relaxation": {"source": "a calculated one from the Alexandria database", "space_group": "Fmmm", "cell": {"a": 5.715, "b": 9.205, "c": 14.201}, "sites": [["Sc", "8i", 0, 0, 0.1884], ["Sc", "16m", 0, 0.1855, 0.391], ["Co", "8f", 0.25, 0.25, 0.25], ["Pd", "8g", 0.2308, 0, 0]]}}, "notes_on_the_results": {"notes": ["No lower state came from starting with parallel or opposed spins. The first, coarse run had moments, which died in the relaxation."]}, "run_times": {"relaxation_and_ground_state": ["The learned potential PET-OMat, first guess at the structure, which DFT may not use (10 atoms): 12 s on 4 vCPUs (AMD EPYC).", "r²SCAN single point, 8 runs (10 atoms): from 14 s (360 k-points, light settings) to 52 s (240 k-points, spin-polarised, light settings) on 4 vCPUs (AMD EPYC), summing to 3.7 min.", "r²SCAN single point, 4 runs (20 atoms, spin-polarised, light settings): from 27 s (120 k-points) to 68 s (180 k-points) on 16 vCPUs (AMD EPYC), summing to 2.6 min.", "r²SCAN relaxation, 3 runs (10 atoms): from 9 s (504 k-points, 3 steps) to 39 s (245 k-points, spin-polarised, 7 steps) on 16 vCPUs (AMD EPYC), summing to 83 s.", "r²SCAN single point with band energies (10 atoms, 240 k-points, bands at 195 k-points): 13 s on 16 vCPUs (AMD EPYC).", "Together these used 82 vCPU-minutes."]}}